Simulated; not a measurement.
{"formula": "Ag2Cu3F10", "space_group": "P1", "property": "orbital make-up of the electronic states", "method": {"name": "r²SCAN+U (U = 3 eV on Cu), with Löwdin's projections of the states", "program": "our DFT code", "known_error": "In our tests on eleven compounds of Cr to Ni, VASP's U, which acts on other orbitals than our DFT code's, gave the d states 1 to 9 points more of the valence edge, in one made the lowest empty state another band's, and moved the d states' centre up by up to 0.4 eV and the anion's p down by up to 0.6 in the five where those were compared, while another choice of orbitals often changes a share by 10 to 60% of itself."}, "notes": ["Our DFT code projects the states on free atoms' orbitals, made orthogonal by Löwdin's method, and our own script averages over energy, so counts and shares are approximate.", "The remaining notes are on the crystal's structure and ground state.", "r²SCAN+U can choose the wrong magnetic order, or give one to a crystal that really has none.", "Where Cu is beyond divalent, the gap and the moments can be false: r²SCAN with a U gave both to LaCuO₃, whose films are paramagnetic metals (Wang et al., arXiv:2504.07369, 2025).", "With a U, an order of the d orbitals can distort a crystal far more than it really does."], "caution": "The crystal's structure or ground state is in some doubt; see the notes after the results.", "values": {"filled_shells": null, "shares_of_the_band_edges_percent": null}, "structure": {"cell": {"a": 6.286, "b": 7.979, "c": 8.868, "alpha": 113.79, "beta": 104.98, "gamma": 93.97}, "sites": [["Ag", "1a", 0, 0, 0], ["Ag", "1a", 0.0151, 0.4114, 0.8419], ["Ag", "1a", 0.1758, 0.394, 0.4741], ["Ag", "1a", 0.3525, 0.0404, 0.6291], ["Cu", "1a", 0.3588, 0.8073, 0.2027], ["Cu", "1a", 0.478, 0.7672, 0.8321], ["Cu", "1a", 0.6161, 0.3043, 0.0593], ["Cu", "1a", 0.6773, 0.2475, 0.4037], ["Cu", "1a", 0.7609, 0.7351, 0.5356], ["Cu", "1a", 0.8438, 0.7611, 0.1966], ["F", "1a", 0.0187, 0.3011, 0.2134], ["F", "1a", 0.0674, 0.9666, 0.2345], ["F", "1a", 0.1185, 0.6008, 0.1113], ["F", "1a", 0.2542, 0.8243, 0.6902], ["F", "1a", 0.2664, 0.5055, 0.7484], ["F", "1a", 0.2661, 0.8308, 0.9898], ["F", "1a", 0.2945, 0.2187, 0.8539], ["F", "1a", 0.422, 0.2224, 0.5123], ["F", "1a", 0.4547, 0.8265, 0.4334], ["F", "1a", 0.4829, 0.2772, 0.2221], ["F", "1a", 0.5734, 0.6295, 0.6195], ["F", "1a", 0.6133, 0.569, 0.1644], ["F", "1a", 0.6242, 0.9766, 0.2648], ["F", "1a", 0.6459, 0.0448, 0.976], ["F", "1a", 0.7274, 0.3175, 0.883], ["F", "1a", 0.7285, 0.7102, 0.9588], ["F", "1a", 0.8624, 0.4933, 0.4721], ["F", "1a", 0.877, 0.9679, 0.75], ["F", "1a", 0.897, 0.2214, 0.577], ["F", "1a", 0.9442, 0.8192, 0.434]], "relaxed_in": "r²SCAN+U (U = 3 eV on Cu)", "starting_structure": "a calculated one from the Alexandria database"}, "ground_state": {"method": "r²SCAN+U", "program": "our DFT code", "energy_above_hull_meV_per_atom": 87, "magnetic_order": "ferrimagnetic"}, "notes_on_the_results": {"notes": ["A run for this analysis departs from the ground state's: a moment differs by 1.10 μB. So one of the two isn't converged, or they are in different states. For that reason its figures, which follow, don't count as the crystal's values. Filled states per atom, of the shells that this analysis covers, with their centre, and in brackets their mean energies around the 10% and the 90% mark: Ag 4d, 9.3 electrons at −2.24 eV (−4.71 to −0.67); Cu 3d, 9.1 electrons at −3.06 eV (−5.51 to −1.12); F 2p, 5.7 electrons at −3.15 eV (−5.35 to −1.03). Energies are from the valence-band top, and states are counted down to −12 eV. A shell may have gaps between its marks, and a little weight in a distant band can pull either one far out. The U lowers the filled states of the shell that it acts on and raises the empty ones, so these figures depend on its size.", "A run for this analysis departs from the ground state's: a moment differs by 1.10 μB. So one of the two isn't converged, or they are in different states. For that reason its figures, which follow, don't count as the crystal's values. States within 0.3 eV of the valence-band top: 48% F 2p, 31% Ag 4d and 19% Cu 3d. The highest filled state itself is 51% F 2p, 43% Ag 4d and 4% Cu 3d. States within 0.3 eV of the conduction-band bottom: 56% Ag 4d, 38% F 2p, 3% Cu 3d and 3% in other orbitals. The lowest empty state itself is 57% Ag 4d, 36% F 2p, 3% Cu 3d and 4% in other orbitals. The analysis covers only Ag 4d, Cu 3d and F 2p, so any other shell, such as the s of Ag and Cu, counts among the other orbitals, however large its part. The other spin's edge lies 0.08 eV below the top and 1.84 eV above the bottom. The top and the bottom have opposite spins. The U lowers the filled states of the shell that it acts on and raises the empty ones, so these figures depend on its size.", "The remaining notes are on the crystal's structure and ground state.", "The crystal's relaxation moved far from the starting structure.", "The crystal's relaxation began in space group C2/m with 30 atoms in the primitive cell, and didn't keep that symmetry.", "The electrons with a U may settle in several states, and this is the lowest that a search found in this cell.", "The crystal has moments on Ag, which has no U, and in our tests on such compounds the gap in r²SCAN+U was typically a third of HSE06's."]}, "run_times": {"this_property": ["Our DFT code, r²SCAN+U single point with density of states, 2 runs (30 atoms, 640-point k-mesh for the density of states, spin-polarised): 18 min (252 k-points) and 20 min (80 k-points) on 16 vCPUs."]}}